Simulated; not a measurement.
{"formula": "Li4GeS4", "space_group": "Pnma", "property": "relaxed structure and ground state", "method": {"name": "r²SCAN+D3", "program": "dft", "in_general": "The crystal is relaxed with density functional theory in a plane-wave PAW code, using r²SCAN+D3, with spin. That is r²SCAN, a meta-GGA functional, with the D3(BJ) correction for dispersion forces. DFT starts from a learned potential's guess (PET-MAD or PET-OMat) where that lies near the starting structure, and from the starting structure too where the guess goes far. A few collinear magnetic orders are tried wherever a moment survives, and the relaxation keeps the starting symmetry unless such an order lowers it. All this is at 0 K, for perfectly ordered crystals, without zero-point energy, spin–orbit coupling or a Hubbard U. D3 adds an attraction between pairs of atoms, whose strength goes by their elements and their numbers of neighbours. It is used with Becke–Johnson damping and without its three-body term. D4 has one, but its pair terms differ too, since they depend on charges and have other fitted numbers. In the binding between layers, chains or molecules, that difference outweighed the triples in about half of 38 crystals that we compared. For some elements the pairs' strength can change abruptly with the number of neighbours, which put steps of up to 75 meV per atom in the energies of their measured crystals as we scaled the cells. Such steps turned up with Cr, Mn, Fe, Co, Ni, Ge, Mo, Tc, Ru, Pd, In, Sn, W, Re, Tl and Pb, though seldom with some of them."}, "notes": ["The dispersion term of r²SCAN+D3 can change abruptly with an atom's number of neighbours. As we scaled measured crystals' cells, this put steps of up to 5 meV per atom in the energies of some with Ge. We didn't check this crystal or its elements' references for such a step. One could make its cell and energy wrong."], "structure": {"cell": {"a": 13.94, "b": 7.672, "c": 6.099}, "sites": [["Li", "4a", 0, 0, 0], ["Li", "4c", 0.088, 0.25, 0.3717], ["Li", "8d", 0.1775, 0.5005, 0.8145], ["Ge", "4c", 0.4113, 0.25, 0.8535], ["S", "4c", 0.063, 0.25, 0.7683], ["S", "4c", 0.4149, 0.25, 0.215], ["S", "8d", 0.157, 0.513, 0.2202]], "relaxed_in": "r²SCAN+D3", "starting_structure": "a measured one from the Crystallography Open Database", "before_relaxation": {"space_group": "Pnma", "cell": {"a": 14.034, "b": 7.755, "c": 6.15}, "sites": [["Li", "4a", 0, 0, 0], ["Li", "4c", 0.0873, 0.25, 0.3685], ["Li", "8d", 0.1768, 0.5027, 0.8003], ["Ge", "4c", 0.4108, 0.25, 0.8506], ["S", "4c", 0.061, 0.25, 0.7685], ["S", "4c", 0.4129, 0.25, 0.2034], ["S", "8d", 0.1572, 0.5149, 0.2242]]}}, "values": {"volume_Å3_per_atom": 18.12, "density_g_per_cm3": 2.33, "formation_energy_eV_per_atom": -1.234, "band_gap_eV": 2.93, "least_direct_gap_eV": 2.99, "magnetic_order": "none"}, "measured": ["Measured at an unlisted temperature: a = 14.034 Å, b = 7.755 Å and c = 6.150 Å (Solid State Ionics 154, 789, 2002; COD 1531922). The relaxed volume is 2.5% smaller. In the measured cell, the relaxed fractional coordinates put every atom within 0.09 Å of its measured place."], "notes_on_the_results": {"notes": ["Relaxed Li₄GeS₄: space group Pnma, 36 atoms in the primitive cell, 18.12 Å³ per atom, 2.33 g/cm³", "Neighbours: Li1 has 6 S (2 at 2.54, 2 at 2.57 and 2 at 2.85 Å) and 2 Li at 2.72 Å [LiS₆ octahedron, uneven bonds, angles 86 to 94°]. Li2 and Li3 have 4 S at 2.38 to 2.51 Å [LiS₄, with angles of 94 to 124°]. Ge has 4 S (3 at 2.21 and 1 at 2.24 Å) [GeS₄ tetrahedron]. S1 has 1 Ge at 2.24 Å and 5 Li (1 at 2.44, 2 at 2.51 and 2 at 2.54 Å). S2 has 1 Ge at 2.21 Å and 5 Li (2 at 2.39, 1 at 2.47 and 2 at 2.85 Å). S3 has 1 Ge at 2.21 Å and 4 Li at 2.38 to 2.57 Å. The shortest Li–Ge distance is 2.98 Å.", "Formation energy: −1.234 eV per atom, from bcc Li (space group Im-3m), Ge (space group Fd-3m) and orthorhombic S₈ (space group Fddd).", "Magnetism: no moments survive from a start with parallel spins.", "Band gap (r²SCAN+D3): 2.93 eV, indirect, from Γ to a point near k = (0, 0, 0.32). The least direct gap is 2.99 eV, at Γ. Here k is in the reciprocal axes of the conventional cell."]}, "run_times": {"this_calculation": ["The learned potential PET-MAD, first guess at the structure, which DFT may not use (36 atoms): 14 s on 4 vCPUs (Intel Xeon).", "r²SCAN+D3 single point, 2 runs (36 atoms): 7 s (60 k-points) and 8 s (18 k-points, spin-polarised) on 16 vCPUs (AMD EPYC).", "r²SCAN+D3 relaxation (36 atoms, 18 k-points, 5 steps): 13 s on 16 vCPUs (AMD EPYC).", "r²SCAN+D3 single point with band energies, 3 runs (36 atoms, 18 k-points): from 5 s (bands at 7 k-points) to 10 s (bands at 36 k-points) on 16 vCPUs (AMD EPYC), summing to 21 s.", "s-dftd3, D3 dispersion energies at several volumes (36 atoms): 1 s on 4 vCPUs (Intel Xeon).", "Together these used 14 vCPU-minutes."]}}